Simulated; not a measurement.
{"step": "CC(C)CHCHCC* → CCHCHC(C)C* + C*", "face": "Ru(10-15)", "about": "Part of a network of reactions for the thermal atomic layer deposition of Ru on itself. The slab was cut from the crystal at rev-vdW-DF2's lattice (a = 2.711, c = 4.276 Å), and is 7.2 Å thick, with its lowest 50% of atoms held. It has narrow (0001) terraces, between steps of both close-packed sorts. In rev-vdW-DF2's tests of this slab with Cl, CO and an adatom, a finer k-mesh than the energies' moved an energy of adsorption by up to 0.01 eV (0.6%), a wider cell (where the site was the same) by 0.01 eV (0.6%), and more held layers by 0.13 eV (7.0%), where the percentages are of those energies' mean size.", "method": "Plane-wave PAW DFT in our DFT code. rev-vdW-DF2 made the structures and vibrations, from starts that learned potentials proposed, and r²SCAN+rVV10, optB88-vdW and RPBE are single points on those structures. optB88-vdW is close kin to rev-vdW-DF2, so their agreement shows little, and RPBE has no dispersion, so it binds large fragments too weakly. A star marks what is adsorbed. Each fragment is alone in its cell on a clean face, where a film that grows is crowded and rough. Energies are electronic, with no zero-point energy unless they say so. The slab is Ru80, with its lowest 40 atoms held, in a cell of 1.35 nm² by 25 Å, with a dipole correction. Its k-mesh is 2×2 shifted for structures and 3×3 for energies, which are extrapolated from a Gaussian smearing of 0.2 eV. Each energy had a search for lower electronic states. rev-vdW-DF2's also tested for a magnet, and the other methods have spin only where it found one. Wavenumbers are with the slab held still, so by the reduced mass the stretch of a bond to one of its atoms is too low, by up to about half where that atom is much the lighter. Reactants and products are each at their lowest found, and apart, from runs that aren't among those timed here. Atoms count as bonded within 1.22 times the sum of their covalent radii plus 0.1 Å, and hollows of different stacking aren't told apart.", "search": "The learned potential PET-MAD began 18 scans and 40 guesses with the bonds half made, and refined the lowest, which it also tried at 24 other places. Another learned potential climbed from 32 copies of the lowest tops. DFT tried 4 of the lowest paths, and a lower one may exist. Moves between sites and conformers are taken to be faster than the step. One calculator jumped between all these structures, which is the likely cause of any warning on its trajectory's energy.", "known_errors": ["Against 15 barriers of small molecules on Ru, Rh, Ir and NiAl, derived from measurements (three are those of functionals that match molecular beams, one of them RPBE), the mean absolute error was 0.41 eV (46% of the mean size) in rev-vdW-DF2, 0.50 (55%) in r²SCAN+rVV10, 0.35 (39%) in optB88-vdW and 0.16 (18%) in RPBE. On average rev-vdW-DF2 put the 7 from the gas 0.56 eV (77%) too low, the 5 splittings on the surface 0.29 eV (31%) too low and the 3 recombinations 0.28 eV (22%) too high. In rev-vdW-DF2, 29 differences between them of over 0.2 eV (0.87 on average) were 58% off, and 86% had the right sign. So rev-vdW-DF2 missed our pass mark (0.2 eV and 25%, with differences under 50% off and 85% right in sign). RPBE met it. Trends between faces are barely tested. No measured case had a halogen, a precursor or a large ligand, or was on Mo or a silicide.", "A random 162 steps were searched again on PET-MAD alone, about three times as hard and from another seed. In rev-vdW-DF2 its top was over 0.1 eV lower (about 14% of a typical barrier) in 24, and that much higher in 11. Only 10 of the lower ones were converged saddles that lead to the products, and those were at most 0.5 eV lower.", "As a test of the program alone, VASP made r²SCAN+rVV10 single points on the same structures for 1099 steps of smaller fragments without spin. Its barriers differed from our DFT code's by a mean 0.004 eV (0.6% of their mean size), and by at most 0.03."], "outcome": "The top is a saddle that was converged on DFT's forces, with a negative curvature along its mode. DFT relaxations from its two sides gave the structures before and after it. Those could stop at 0.05 eV/Å, so either may be a shelf and no true minimum.", "top_above_the_reactants_eV": {"rev-vdW-DF2": 1.75, "r²SCAN+rVV10": 1.85, "optB88-vdW": 1.61, "RPBE": 1.45, "range": "0.40 eV, 24% of their mean size (0.24 eV without RPBE)"}, "reaction_energy_eV": {"rev-vdW-DF2": 0.3, "r²SCAN+rVV10": 0.31, "optB88-vdW": 0.34, "RPBE": 0.32, "range": "0.04 eV, 13% of their mean size (0.04 eV without RPBE)", "signs": "agree"}, "rates": {"about": "By transition-state theory, at kT/h over the highest in free energy of the top and the two sides, with no tunnelling, diffusion or count of equivalent paths. Where two fragments meet, a constant is per site, and is to be multiplied by both coverages. The adsorbate's atoms vibrate harmonically on a rigid slab, with imaginary modes and those under 50 cm⁻¹ raised to that, which understates the entropy of what is loosely bound.", "°C": [200, 300, 400], "forward": {"rev-vdW-DF2_zero_point_change_to_the_top_eV": -0.02, "rev-vdW-DF2_prefactor_over_the_top_at_300_°C_per_s": "1.4e+13", "log10_rate_constant_per_s": {"rev-vdW-DF2": [-5.3, -2.1, 0.2], "r²SCAN+rVV10": [-6.4, -3.0, -0.5], "optB88-vdW": [-3.8, -0.8, 1.3], "RPBE": [-2.2, 0.5, 2.4], "range": [4.2, 3.5, 2.9], "range_without_RPBE": [2.6, 2.2, 1.8]}}, "backward": {"rev-vdW-DF2_zero_point_change_to_the_top_eV": 0.04, "rev-vdW-DF2_prefactor_over_the_top_at_300_°C_per_s": "1.0e+13", "log10_rate_constant_per_s": {"rev-vdW-DF2": [-2.9, -0.1, 1.9], "r²SCAN+rVV10": [-3.9, -0.9, 1.2], "optB88-vdW": [-1.0, 1.5, 3.2], "RPBE": [0.4, 2.6, 4.2], "range": [4.3, 3.5, 3.0], "range_without_RPBE": [2.9, 2.4, 2.0]}}}, "in_rev-vdW-DF2": {"apart": {"CC(C)CHCHCC*": "C to 3 Ru (×2); C to 2 Ru (×2); C to 1 Ru (×2); C to 4 Ru", "C*": "C to 5 Ru", "CCHCHC(C)C*": "C to 3 Ru (×2); C to 1 Ru (×2); C to 2 Ru; C to 4 Ru"}, "along_the_path": {"before": {"eV_against_the_top_on_the_structures_mesh": -0.96, "parting_C1–C2_Å": 1.35, "bonded": "C to 3 Ru (×2); C to 2 Ru (×2)"}, "top": {"eV_against_the_top_on_the_structures_mesh": 0.0, "parting_C1–C2_Å": 2.01, "bonded": "C to 3 Ru (×3); C to 2 Ru"}, "after": {"eV_against_the_top_on_the_structures_mesh": -0.78, "parting_C1–C2_Å": 3.53, "bonded": "C to 3 Ru (×3); C to 2 Ru"}}, "at_the_top": {"bonds_to_the_slab_Å": {"C1–Ru(s)": [1.86, 1.93, 2.18], "C2–Ru(s)": [2.05, 2.07, 2.08], "C8–Ru(s)": [1.95, 2.02, 2.08], "C9–Ru(s)": [1.92, 2.0]}, "own_bonds_Å": {"C2–C3": 1.43, "C3–H4": 1.09, "C3–C5": 1.38, "C5–H6": 1.09, "C5–C7": 1.43, "C7–C8": 1.44, "C7–C9": 1.42}, "bader_charge_e": -1.69, "bader_charges_e": {"C1": -0.51, "C2": -0.4, "C3": 0.01, "H4": 0.06, "C5": 0.01, "H6": 0.05, "C7": -0.03, "C8": -0.46, "C9": -0.43}, "work_function_eV": {"clean": 4.87, "with_it": 4.85}, "d_band_centre_of_the_bonded_atoms_when_clean_eV": -1.44, "largest_move_of_a_slab_atom_Å": 0.2, "wavenumbers_cm-1": "214i 120 235 262 288 346 364 388 429 438 495 544 575 598 644 730 764 899 955 1090 1171 1214 1289 1411 1424 3049 3086", "structure_Å": "C1 0.00 0.00 1.07; C2 1.11 1.66 0.87; C3 1.88 1.99 2.02; H4 1.40 2.60 2.80; C5 3.20 1.64 2.17; H6 3.76 1.97 3.05; C7 3.91 0.90 1.18; C8 3.29 0.39 -0.02; C9 5.29 0.54 1.12; Ru(s) 1.43 0.23 -0.56; Ru(s) -0.82 1.45 0.10; Ru(s) -0.53 -1.47 0.05; Ru(s) 1.20 3.00 -0.71; Ru(s) 3.56 1.84 -1.49; Ru(s) 3.86 -0.94 -1.43; Ru(s) 5.87 2.05 -0.05; Ru(s) 6.20 -0.66 -0.07"}}, "run_times": ["a search for a fragment's poses with the learned potential PET-MAD (89 atoms): 640 s on 16 vCPUs (AMD EPYC).", "a search for a step's saddles with the learned potential PET-MAD (89 atoms): 1,078 s on 16 vCPUs (AMD EPYC).", "rev-vdW-DF2 search for a saddle and its ends in our DFT code, with the learned potential PET-MAD choosing the steps, 2 runs (89 atoms): 582 to 1,528 s each on 16 vCPUs (AMD EPYC).", "rev-vdW-DF2 relaxation of a slab in our DFT code (80 atoms): 45 s on 16 vCPUs (AMD EPYC).", "rev-vdW-DF2 single point on a slab in our DFT code, with a search for lower electronic states, 3 runs (80 to 89 atoms): 31 to 610 s each on 16 vCPUs (AMD EPYC, Intel Xeon).", "r²SCAN+rVV10 single point on a slab in our DFT code, with a search for lower electronic states, 2 runs (80 to 89 atoms): 170 to 232 s each on 16 vCPUs (AMD EPYC).", "optB88-vdW single point on a slab in our DFT code, with a search for lower electronic states, 2 runs (80 to 89 atoms): 45 to 212 s each on 16 vCPUs (AMD EPYC, Intel Xeon).", "RPBE single point on a slab in our DFT code, with a search for lower electronic states, 2 runs (80 to 89 atoms): 39 to 87 s each on 16 vCPUs (AMD EPYC, Intel Xeon).", "searches for saddles and their ends with a learned potential, and not DFT (89 atoms): 32 s on one shared H100.", "rev-vdW-DF2 force constants of an adsorbate by finite differences in our DFT code, 2 runs (89 atoms): 1,030 to 2,120 s each on 16 vCPUs (Intel Xeon)."]}